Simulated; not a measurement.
{"formula": "OsBr6Cl", "space_group": "C2/c", "property": "orbital make-up of the electronic states", "method": {"name": "r²SCAN+rVV10, with Löwdin's projections of the states", "program": "our DFT code", "known_error": "In our tests on 61 crystals, our DFT code and VASP agreed within 0.05 eV on a centre and 1 point on a share nine times in ten, but another choice of orbitals often changes a share by 10 to 60% of itself, and typically moves a centre by 0.1 eV, or by 0.3 for an early metal's d and 0.7 for a metal's p."}, "notes": ["Our DFT code projects the states on free atoms' orbitals, made orthogonal by Löwdin's method, and our own script averages over energy, so counts and shares are approximate.", "A shell's centre is the mean energy of the middle 80% of its filled states, over all its element's atoms, and its marks are the means around their 10% and 90% points. Its count includes its share of the bonds, so a formally empty shell has one too.", "Energies are from the valence-band top, and states are counted down to −12 eV, or −17 for Br 4p and Cl 3p. A shell may have gaps between its marks, so its centre is a mean and needn't be a level. Weight in a distant band can pull a mark far out, and the centre too.", "The shares of the highest filled and the lowest empty state are means over any states that are degenerate with them. Those within 0.3 eV can differ, since a flatter band nearby can outweigh that state.", "The rest of the states lies in shells that aren't named, such as most elements' outer s, or in no orbital, as between the atoms. Most metals' empty p shells aren't projected on, so their neighbours' counts and shares take in part of that weight.", "These states are calculated without spin–orbit coupling, which would split Br 4p and Os 5d.", "The remaining notes are on the crystal's structure and ground state.", "Without a U, the gap in r²SCAN+rVV10 of a compound with moments on an open d shell can be several times too narrow.", "The magnetic orders were compared without spin–orbit coupling, which is strong on Os, and can change which is lowest.", "r²SCAN+rVV10 can choose the wrong magnetic order, or give one to a crystal that really has none."], "caution": "The crystal's structure or ground state is in some doubt; see the notes after the results.", "values": {"filled_shells": {"Os 5d": {"electrons_per_atom": 6.1, "centre_eV": -3.45, "lower_mark_eV": -4.8, "upper_mark_eV": -0.5}, "Br 4p": {"electrons_per_atom": 5.1, "centre_eV": -2.2, "lower_mark_eV": -4.8, "upper_mark_eV": -0.4}, "Cl 3p": {"electrons_per_atom": 5.1, "centre_eV": -2.73, "lower_mark_eV": -5.8, "upper_mark_eV": -1.0}}, "shares_within_0.3_eV_of_the_valence_band_top_percent": {"Br 4p": 81, "Os 5d": 16, "Cl 3p": 2, "the rest": 1}, "shares_within_0.3_eV_of_the_conduction_band_bottom_percent": {"Br 4p": 50, "Os 5d": 45, "Cl 3p": 4, "the rest": 1}, "shares_of_the_highest_filled_state_percent": {"Br 4p": 78, "Os 5d": 21, "Cl 3p": 1, "the rest": 1}, "shares_of_the_lowest_empty_state_percent": {"Br 4p": 50, "Os 5d": 45, "Cl 3p": 4, "the rest": 2}}, "structure": {"cell": {"a": 10.404, "b": 8.432, "c": 11.168, "beta": 79.77}, "sites": [["Os", "4c", 0.25, 0.25, 0], ["Br", "8f", 0.0257, 0.1726, 0.0783], ["Br", "8f", 0.1832, 0.473, 0.5028], ["Br", "8f", 0.2258, 0.2235, 0.7809], ["Cl", "4e", 0, 0.772, 0.25]], "relaxed_in": "r²SCAN+rVV10", "starting_structure": "a calculated one from the Alexandria database"}, "ground_state": {"method": "r²SCAN+rVV10", "program": "our DFT code", "energy_above_hull_meV_per_atom": 91, "magnetic_order": "antiferromagnetic"}, "notes_on_the_results": {"notes": ["The remaining notes are on the crystal's structure and ground state.", "The crystal's relaxation moved far from the starting structure."]}, "run_times": {"this_property": ["Our DFT code, r²SCAN+rVV10 single point with density of states (32 atoms, 36 k-points, 210-point k-mesh for the density of states, spin-polarised): 5.7 min on 16 vCPUs (Intel Xeon)."]}}